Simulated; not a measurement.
{"formula": "AgAu2SiTe4", "space_group": "I-42m", "property": "electric field gradients and quadrupole couplings", "method": {"name": "r²SCAN+rVV10", "program": "dft", "known_error": "These runs use's own PAW data, which differ from the ground state's."}, "notes": ["The gradients are for atoms at rest. Vzz is the tensor's principal value of largest size. A coupling is the size of eQVzz/h, for the isotope's tabulated quadrupole moment Q (Stone, IAEA, INDC(NDS)-0833, 2021).", "Spin–orbit coupling is left out, which can move the gradients at and beside Au and Te. In our tests it moved some heavy elements' by next to nothing, and Bi's in Bi₂Se₃ by over half."], "caution": "Some of these results are doubtful; see the notes after them.", "values": {"sites": {"Ag": {"Vzz_1e21_V_per_m2": 4.74, "asymmetry": 0.0}, "Au": {"Vzz_1e21_V_per_m2": -1.98, "asymmetry": 0.0, "Vzz_axis": "along c", "isotope": "197Au", "quadrupole_coupling_size_MHz": 26.2, "highest_NQR_line_MHz": 13.1}, "Si": {"Vzz_1e21_V_per_m2": 0.12, "asymmetry": 0.0}, "Te": {"Vzz_1e21_V_per_m2": 33.7, "asymmetry": 0.5}}}, "structure": {"cell": {"a": 6.218, "c": 12.159}, "sites": [["Ag", "2a", 0, 0, 0], ["Au", "4d", 0, 0.5, 0.25], ["Si", "2b", 0, 0, 0.5], ["Te", "8i", 0.2357, 0.2357, 0.378]], "relaxed_in": "r²SCAN+rVV10", "starting_structure": "a calculated one from the Alexandria database"}, "ground_state": {"method": "r²SCAN+rVV10", "program": "dft", "energy_above_hull_meV_per_atom": 76, "magnetic_order": "none"}, "notes_on_the_results": {"notes": ["By Löwdin's projections in the DFT code, Au's d orbitals hold 9.74 electrons, and dxy + dx²−y² − (dxz + dyz)/2 − dz² is +0.01, with z along the axis of Vzz. These counts move charge from anions to cations, so they compare only between sites with like neighbours, and to about 0.03 electron. A positive imbalance makes Vzz more positive, but uneven p orbitals, which aren't counted, often outweigh it.", "The gradient at Au is less sure than the known error says. Those of linear gold(I) were 11 to 38% too small, and those of square-planar gold(III) up to 1.9 mm/s off, most of all where the measured one is near zero.", "At Ag, Si and Te, a coarser mesh of k-points may change the gradient by up to a quarter, or by 0.04 × 10²¹ V/m² where it is small."]}, "run_times": {"this_property": ["r²SCAN+rVV10 single point with electric field gradients (8 atoms, 2,025 k-points): 92 s on 4 vCPUs (Intel Xeon).", "r²SCAN+rVV10 single point with electric field gradients on a coarser k-mesh as a check (8 atoms, 800 k-points): 3.1 min on 4 vCPUs (Intel Xeon).", "r²SCAN+rVV10 single point (8 atoms, 392 k-points): 45 s on 4 vCPUs (AMD EPYC).", "Together these used 21 vCPU-minutes."]}}